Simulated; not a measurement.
{"fragment": "NH2", "formula": "H2N", "face": "β-Mo₂N(001)", "about": "Part of a network of reactions for the thermal atomic layer deposition of Mo2N on itself. The slab was cut from the crystal at rev-vdW-DF2's lattice (a = 4.244, c = 7.987 Å), and is 10.3 Å thick, with its lowest 67% of atoms held and Mo and N outermost. In rev-vdW-DF2 it had the lowest surface energy of 12 endings with the film's own formula, of 8 low-index faces that aren't polar, each in its smallest cell. In rev-vdW-DF2's tests of this slab with Cl, CO and an adatom, a finer k-mesh than the energies' moved an energy of adsorption by up to 0.03 eV (1.3%), a wider cell (where the site was the same) by 0.01 eV (0.4%), and more held layers by 0.01 eV (0.6%), where the percentages are of those energies' mean size. In rev-vdW-DF2 3.5% of the bulk crystal's phonon modes are imaginary, down to 125i cm⁻¹, so it may distort, though this slab didn't. By that functional's static energies this ending would take up more N wherever the film is stable, so a lone fragment here binds to a face that would probably be partly covered. Vibrations are taken on a rigid slab, so by the reduced mass the stretch of a bond to one of its N, other than H's, can be a quarter or more too low. The film is taken to be this form of the crystal, though it may grow in another, or be amorphous.", "method": "Plane-wave PAW DFT. rev-vdW-DF2 made the structures and vibrations, from starts that learned potentials proposed, and r²SCAN+rVV10, optB88-vdW and RPBE are single points on those structures. optB88-vdW is close kin to rev-vdW-DF2, so their agreement shows little, and RPBE has no dispersion, so it binds large fragments too weakly. A star marks what is adsorbed. Each fragment is alone in its cell on a clean face, where a film that grows is crowded and rough. Energies are electronic, with no zero-point energy unless they say so. The slab is Mo72N36, with its lowest 72 atoms held, in a cell of 1.08 nm² by 25 Å, with a dipole correction. Its k-mesh is 2×2 shifted for structures and 3×3 shifted for energies, which are extrapolated from a Gaussian smearing of 0.2 eV. Each energy had a search for lower electronic states. rev-vdW-DF2's also tested for a magnet, and the other methods have spin only where it found one. Free molecules and solids were relaxed in rev-vdW-DF2 too, in cells and meshes of their own, and each method has one cutoff for them and the slab. Atoms count as bonded within 1.22 times the sum of their covalent radii plus 0.1 Å, and hollows of different stacking aren't told apart. Wavenumbers are with the slab held still, so by the reduced mass the stretch of a bond to one of its atoms is too low, by up to about half where that atom is much the lighter.", "search": "The learned potential PET-MAD relaxed 32 starts, which were made by docking it at random sites. It then tried 16 changes to the lowest. Another learned potential relaxed 96 more starts. DFT relaxed 2 of the proposed structures.", "known_errors": ["Against 9 binding energies of H, O and small molecules on Ru, Rh and Ir, derived from measurements, the mean absolute error was 0.33 eV (29% of the mean size) in rev-vdW-DF2, 0.49 (43%) in r²SCAN+rVV10, 0.33 (29%) in optB88-vdW and 0.29 (25%) in RPBE. In rev-vdW-DF2, all of them were too strong. RPBE's error is mostly that of NH₃ and two alkanes, which it binds too weakly or not at all. In rev-vdW-DF2, 7 differences between them of over 0.2 eV (0.61 on average) were 25% off, and 100% had the right sign. So rev-vdW-DF2 missed our pass mark (0.2 eV and 25%, with differences under 50% off and 85% right in sign). Trends between faces are barely tested. No measured case had a halogen, a precursor or a large ligand, or was on Mo or a compound.", "A random 75 early fragments were searched again, about three times as hard and from another seed. In rev-vdW-DF2 that found a state over 0.1 eV lower (3% of a mean formation energy) in 6 of them, by at most 0.8 eV. The larger ones among them had had about 50 to 65 starts on PET-MAD, where later ones have 112."], "formation_energy_eV": {"reaction": "NH3(g) → NH2* + 0.5 H2(g)", "rev-vdW-DF2": -1.06, "r²SCAN+rVV10": -1.12, "optB88-vdW": -1.09, "RPBE": -0.49, "range": "0.63 eV, 67% of their mean size (0.06 eV without RPBE)", "signs": "agree"}, "in_rev-vdW-DF2": {"bonded": "N to 2 Mo", "bonds_to_the_slab_Å": {"N1–Mo(s)": [2.2, 2.22]}, "own_bonds_Å": {"N1–H2": 1.03, "N1–H3": 1.02}, "bader_charge_e": -0.49, "bader_charges_e": {"N1": -1.17, "H2": 0.35, "H3": 0.34}, "work_function_eV": {"clean": 4.15, "with_it": 3.92}, "d_band_centre_of_the_bonded_atoms_when_clean_eV": -0.3, "largest_move_of_a_slab_atom_Å": 0.18, "wavenumbers_cm-1": "216 267 444 587 681 740 1480 3346 3441", "poses_and_their_eV_above_it_on_the_structures_mesh": [["N to 2 Mo", 0.0], ["N to 1 Mo", 0.27]], "structure_Å": "N1 0.00 0.00 1.42; H2 0.03 0.77 2.10; H3 0.03 -0.88 1.94; Mo(s) 1.36 0.36 -0.29; Mo(s) -1.43 0.34 -0.21"}, "run_times": ["a search for a fragment's poses with the learned potential PET-MAD (111 atoms): 187 s on 16 vCPUs (AMD EPYC).", "relaxations with a learned potential, and not DFT (111 atoms): 9 s on one shared H100.", "rev-vdW-DF2 relaxation of a slab, 3 runs (108 to 111 atoms): 56 to 263 s each on 16 vCPUs (AMD EPYC, Intel Xeon).", "rev-vdW-DF2 single point on a slab, with a search for lower electronic states, 3 runs (108 to 111 atoms): 35 to 473 s each on 16 vCPUs (AMD EPYC, Intel Xeon).", "r²SCAN+rVV10 single point on a slab, with a search for lower electronic states, 2 runs (108 to 111 atoms): 190 to 332 s each on 16 vCPUs (AMD EPYC, Intel Xeon).", "optB88-vdW single point on a slab, with a search for lower electronic states, 2 runs (108 to 111 atoms): 87 to 247 s each on 16 vCPUs (AMD EPYC, Intel Xeon).", "RPBE single point on a slab, with a search for lower electronic states, 2 runs (108 to 111 atoms): 53 to 180 s each on 16 vCPUs (AMD EPYC, Intel Xeon).", "rev-vdW-DF2 force constants of an adsorbate by finite differences in the DFT code (111 atoms): 400 s on 16 vCPUs (AMD EPYC)."]}